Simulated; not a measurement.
{"formula": "Cs2RbZrOF5", "space_group": "I4mm", "property": "effective masses", "method": {"name": "r²SCAN without spin–orbit coupling or phonons, as the bare bands' conductivity masses, averaged over each edge's carriers at 300 K", "program": "The DFT code and BoltzTraP2 26.3.1", "known_error": "We have no test on bands as narrow as its holes', whose masses depend strongly on the functional, and whose real carriers often hop as small polarons, while in our tests the electrons' masses of 12 semiconductors were 8% off HSE06's."}, "notes": ["A carrier's mass is the harmonic mean over directions.", "The distance to the next band is the least at one k-point, among the states within 0.1 eV of the edge.", "Coordinates of k are in the reciprocal axes of the conventional cell.", "The remaining notes are on the crystal's structure and ground state.", "The gap of a halide in r²SCAN is typically 25 to 35% too narrow, by our tests."], "caution": "Some of these results are doubtful; see the notes after them.", "values": {"electron_mass_mₑ": 0.51, "electron_masses_by_direction_mₑ": {"in the ab plane": 0.54, "along c": 0.45}, "electron_density_of_states_mass_mₑ": 0.5, "effective_density_of_conduction_states_at_300_K_per_cm3": 8.9e+18, "conduction_bottom_at": "Γ", "distance_to_the_next_conduction_band_eV": 0.13, "hole_mass_mₑ": 3.4, "hole_masses_by_direction_mₑ": {"in the ab plane": 48, "along c": 1.2}, "hole_density_of_states_mass_mₑ": 18, "effective_density_of_valence_states_at_300_K_per_cm3": 1.9e+21, "valence_top_at": "zone-boundary point k = (0.5, 0.5, 0)", "distance_to_the_next_valence_band_eV": 0.0}, "structure": {"cell": {"a": 6.69, "c": 9.554}, "sites": [["Cs", "4b", 0, 0.5, 0], ["Rb", "2a", 0, 0, 0.242], ["Zr", "2a", 0, 0, 0.7582], ["O", "2a", 0, 0, 0.9532], ["F", "2a", 0, 0, 0.5267], ["F", "8c", 0.2171, 0.2171, 0.7325]], "relaxed_in": "r²SCAN", "starting_structure": "a calculated one from the Materials Project"}, "ground_state": {"method": "r²SCAN", "program": "dft", "energy_above_hull_meV_per_atom": 8, "magnetic_order": "none"}, "notes_on_the_results": {"notes": ["HSE06 puts the valence top at Γ, so the holes' masses may differ from these."]}, "run_times": {"this_property": ["r²SCAN single point with band energies, 3 runs (10 atoms, 75 k-points): from 7 s (bands at 1 k-point) to 10 s (bands at 30 k-points) on 4 vCPUs (AMD EPYC), summing to 26 s.", "r²SCAN single point with band energies, 4 runs (10 atoms, 75 k-points): from 9 s (bands at 320 k-points) to 15 s (bands at 173 k-points) on 16 vCPUs, summing to 46 s.", "BoltzTraP2, band interpolation and Boltzmann transport (10 atoms, 5 bands, 447 irreducible k-points): 11 s on 4 vCPUs (Intel Xeon).", "Together these used 15 vCPU-minutes."]}}